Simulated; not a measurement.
{"formula": "MnIn(BF4)F2", "space_group": "C2", "property": "Bader charges", "method": {"name": "r²SCAN+U (U = 1.7 eV on Mn), with Bader's analysis of the density", "program": "our DFT code", "known_error": "In our tests on over 100 crystals, our DFT code's and VASP's mean charges of an element differed by 0.01 e in the median, and by about 0.3 e at most, in perchlorates, where our DFT code's match a calculation with all the electrons."}, "notes": ["Sites are numbered by element in the order of the structure's list, and are given only where an element's atoms differ by 0.05 e or more.", "A Bader charge is not an oxidation state: in a salt it's usually smaller, and in an alloy it also counts how the atoms share the space.", "Our own script averages the atoms' charges, and gives any maximum of the density on a bond between two like atoms of a non-metal or metalloid to those atoms.", "The remaining notes are on the crystal's structure and ground state.", "In our tests on five chlorides and bromides, the gap in r²SCAN with a U was up to 1.5 eV too narrow. We have tested no fluoride, whose gap may be several eV too narrow.", "r²SCAN+U can choose the wrong magnetic order, or give one to a crystal that really has none."], "caution": "The crystal's structure or ground state is in some doubt; see the notes after the results.", "values": {"mean_charges_e": {"Mn": 1.65, "In": 0.92, "B": 2.52, "F": -0.85}, "charges_of_unlike_sites_e": {"F1": -0.87, "F2": -0.87, "F3": -0.81}, "mean_basin_volumes_Å3": {"Mn": 11.7, "In": 37.0, "B": 1.0, "F": 16.7}}, "structure": {"cell": {"a": 5.193, "b": 9.758, "c": 6.492, "beta": 103.93}, "sites": [["Mn", "2a", 0, 0, 0], ["In", "2b", 0, 0.6518, 0.5], ["B", "2a", 0, 0.3004, 0], ["F", "4c", 0.1141, 0.214, 0.8731], ["F", "4c", 0.1992, 0.3829, 0.1244], ["F", "4c", 0.2428, 0.4958, 0.7261]], "relaxed_in": "r²SCAN+U (U = 1.7 eV on Mn)", "starting_structure": "a calculated one from the Alexandria database"}, "ground_state": {"method": "r²SCAN+U", "program": "our DFT code", "energy_above_hull_meV_per_atom": 120, "magnetic_order": "ferromagnetic", "kind_of_order_is_decided_in_this_method": false}, "notes_on_the_results": {"notes": ["The basins leave out 6% of the cell, where the density is under 0.001 electrons per bohr³.", "The remaining notes are on the crystal's structure and ground state.", "The magnetic order is undecided, since the lowest states are too close to rank with confidence.", "The gap depends on the order: in r²SCAN+U and on the same k-points, another state, with opposed spins and no net moment, has a gap that is 0.08 eV wider."]}, "run_times": {"this_property": ["Our DFT code, r²SCAN+U single point with Bader charges (9 atoms, 294 k-points, spin-polarised): 26 s on 16 vCPUs (AMD EPYC)."]}}